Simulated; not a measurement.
{"step": "CHCHCHCCH* → CHCHCHC* + CH*", "face": "CoSi(100)", "about": "Part of a network of reactions for the thermal atomic layer deposition of CoSi on itself. The slab was cut from the crystal at rev-vdW-DF2's lattice (a = 4.419 Å), and is 7.5 Å thick, with its lowest 50% of atoms held and Co and Si outermost. In rev-vdW-DF2 it had the lowest surface energy, by only 1 to 3%, of 29 endings of 6 low-index faces that aren't polar, each in its smallest cell, at chemical potentials midway between those of the film's equilibria with its two neighbouring solids. In rev-vdW-DF2's tests of this slab with Cl, CO and an adatom, a finer k-mesh than the energies' moved an energy of adsorption by up to 0.008 eV (0.5%), a wider cell (where the site was the same) by 0.005 eV (0.3%), and more held layers by 0.01 eV (0.7%), where the percentages are of those energies' mean size. The clean slab has no moment in rev-vdW-DF2, but r²SCAN+rVV10 has a magnetic state that is 20 meV an atom lower, which isn't used.", "method": "Plane-wave PAW DFT in our DFT code. rev-vdW-DF2 made the structures and vibrations, from starts that learned potentials proposed, and r²SCAN+rVV10, optB88-vdW and RPBE are single points on those structures. optB88-vdW is close kin to rev-vdW-DF2, so their agreement shows little, and RPBE has no dispersion, so it binds large fragments too weakly. A star marks what is adsorbed. Each fragment is alone in its cell on a clean face, where a film that grows is crowded and rough. Energies are electronic, with no zero-point energy unless they say so. The slab is Co48Si48, with its lowest 48 atoms held, in a cell of 1.17 nm² by 25 Å, with a dipole correction. Its k-mesh is 2×2 shifted for structures and 3×3 for energies, which are extrapolated from a Gaussian smearing of 0.2 eV. Each energy had a search for lower electronic states. rev-vdW-DF2's also tested for a magnet, and the other methods have spin only where it found one. Wavenumbers are with the slab held still, so by the reduced mass the stretch of a bond to one of its atoms is too low, by up to about half where that atom is much the lighter. Reactants and products are each at their lowest found, and apart, from runs that aren't among those timed here. Atoms count as bonded within 1.22 times the sum of their covalent radii plus 0.1 Å, and hollows of different stacking aren't told apart.", "search": "The learned potential PET-MAD began 18 scans and 40 guesses with the bonds half made, and refined the lowest, which it also tried at 24 other places. Another learned potential climbed from 32 copies of the lowest tops. DFT tried 3 of the lowest paths, and a lower one may exist. Moves between sites and conformers are taken to be faster than the step. One calculator jumped between all these structures, which is the likely cause of any warning on its trajectory's energy.", "known_errors": ["Against 15 barriers of small molecules on Ru, Rh, Ir and NiAl, derived from measurements (three are those of functionals that match molecular beams, one of them RPBE), the mean absolute error was 0.41 eV (46% of the mean size) in rev-vdW-DF2, 0.50 (55%) in r²SCAN+rVV10, 0.35 (39%) in optB88-vdW and 0.16 (18%) in RPBE. On average rev-vdW-DF2 put the 7 from the gas 0.56 eV (77%) too low, the 5 splittings on the surface 0.29 eV (31%) too low and the 3 recombinations 0.28 eV (22%) too high. In rev-vdW-DF2, 29 differences between them of over 0.2 eV (0.87 on average) were 58% off, and 86% had the right sign. So rev-vdW-DF2 missed our pass mark (0.2 eV and 25%, with differences under 50% off and 85% right in sign). RPBE met it. Trends between faces are barely tested. No measured case had a halogen, a precursor or a large ligand, or was on Mo or a silicide.", "A random 162 steps were searched again on PET-MAD alone, about three times as hard and from another seed. In rev-vdW-DF2 its top was over 0.1 eV lower (about 14% of a typical barrier) in 24, and that much higher in 11. Only 10 of the lower ones were converged saddles that lead to the products, and those were at most 0.5 eV lower.", "As a test of the program alone, VASP made r²SCAN+rVV10 single points on the same structures for 1099 steps of smaller fragments without spin. Its barriers differed from our DFT code's by a mean 0.004 eV (0.6% of their mean size), and by at most 0.03."], "outcome": "The top is a saddle that was converged on DFT's forces, with a negative curvature along its mode. DFT relaxations from its two sides gave the structures before and after it. Those could stop at 0.05 eV/Å, so either may be a shelf and no true minimum.", "top_above_the_reactants_eV": {"rev-vdW-DF2": 1.29, "r²SCAN+rVV10": 1.37, "optB88-vdW": 1.28, "RPBE": 1.2, "range": "0.17 eV, 13% of their mean size (0.09 eV without RPBE)"}, "reaction_energy_eV": {"rev-vdW-DF2": -0.15, "r²SCAN+rVV10": -0.32, "optB88-vdW": -0.19, "RPBE": -0.05, "range": "0.27 eV, 152% of their mean size (0.17 eV without RPBE)", "signs": "agree"}, "rates": {"about": "By transition-state theory, at kT/h over the highest in free energy of the top and the two sides, with no tunnelling, diffusion or count of equivalent paths. Where two fragments meet, a constant is per site, and is to be multiplied by both coverages. The adsorbate's atoms vibrate harmonically on a rigid slab, with imaginary modes and those under 50 cm⁻¹ raised to that, which understates the entropy of what is loosely bound.", "°C": [200, 300, 400], "forward": {"rev-vdW-DF2_zero_point_change_to_the_top_eV": -0.08, "rev-vdW-DF2_prefactor_over_the_top_at_300_°C_per_s": "1.9e+13", "log10_rate_constant_per_s": {"rev-vdW-DF2": [0.3, 2.6, 4.3], "r²SCAN+rVV10": [-0.6, 1.9, 3.7], "optB88-vdW": [0.4, 2.7, 4.3], "RPBE": [1.3, 3.4, 5.0], "range": [1.9, 1.5, 1.3], "range_without_RPBE": [1.0, 0.8, 0.6]}}, "backward": {"rev-vdW-DF2_zero_point_change_to_the_top_eV": -0.06, "rev-vdW-DF2_prefactor_over_the_top_at_300_°C_per_s": "2.5e+13", "log10_rate_constant_per_s": {"rev-vdW-DF2": [-1.4, 1.3, 3.2], "r²SCAN+rVV10": [-4.0, -0.9, 1.3], "optB88-vdW": [-1.7, 1.0, 2.9], "RPBE": [0.7, 3.0, 4.6], "range": [4.7, 3.9, 3.3], "range_without_RPBE": [2.6, 2.2, 1.9]}}}, "in_rev-vdW-DF2": {"apart": {"CHCHCHCCH*": "C to 2 Co and 1 Si; C to 1 Co and 1 Si (×2); C to 1 Co (×2)", "CH*": "C to 2 Co and 2 Si", "CHCHCHC*": "C to 2 Co and 2 Si; C to 1 Co (×2); C to 1 Co and 1 Si"}, "along_the_path": {"before": {"eV_against_the_top_on_the_structures_mesh": -1.19, "parting_C1–C3_Å": 1.41, "bonded": "C to 2 Co and 1 Si (×2); C to 1 Co; C to 1 Co and 1 Si"}, "top": {"eV_against_the_top_on_the_structures_mesh": 0.0, "parting_C1–C3_Å": 2.1, "bonded": "C to 2 Co and 1 Si (×2); C to 1 Co; C to 1 Co and 1 Si"}, "after": {"eV_against_the_top_on_the_structures_mesh": -0.85, "parting_C1–C3_Å": 2.89, "bonded": "C to 2 Co and 2 Si; C to 2 Co and 1 Si; C to 1 Co and 1 Si"}}, "at_the_top": {"bonds_to_the_slab_Å": {"C1–Co(s)": [1.82, 2.0], "C1–Si(s)": [2.02], "C3–Si(s)": [1.82], "C3–Co(s)": [1.93, 2.0], "C4–Co(s)": [2.29], "C8–Si(s)": [1.88], "C8–Co(s)": [2.19]}, "own_bonds_Å": {"C1–H2": 1.1, "C3–C4": 1.41, "C4–H5": 1.1, "C4–C6": 1.43, "C6–H7": 1.1, "C6–C8": 1.41, "C8–H9": 1.1}, "bader_charge_e": -2.52, "bader_charges_e": {"C1": -0.82, "H2": 0.09, "C3": -1.0, "C4": -0.06, "H5": 0.04, "C6": -0.01, "H7": 0.03, "C8": -0.82, "H9": 0.03}, "work_function_eV": {"clean": 4.79, "with_it": 4.45}, "d_band_centre_of_the_bonded_atoms_when_clean_eV": -1.12, "largest_move_of_a_slab_atom_Å": 0.28, "wavenumbers_cm-1": "248i 159 223 251 313 383 396 414 474 547 620 670 716 763 784 852 910 981 1171 1217 1275 1382 1426 2953 3014 3036 3037", "structure_Å": "C1 0.00 0.00 0.82; H2 0.24 0.32 1.84; C3 -1.94 0.80 0.94; C4 -2.13 1.77 1.95; H5 -2.88 1.56 2.72; C6 -1.25 2.86 2.24; H7 -1.54 3.43 3.13; C8 -0.06 3.29 1.62; H9 0.52 3.98 2.25; Co(s) -0.81 1.03 -0.70; Si(s) 1.46 0.09 -0.58; Co(s) -0.11 -1.55 -0.12; Si(s) -2.31 -0.78 0.11; Co(s) -3.28 1.80 -0.03; Si(s) 0.87 2.60 0.14; Co(s) -0.24 4.77 0.02"}}, "run_times": ["a search for a fragment's poses with the learned potential PET-MAD (105 atoms): 1,104 s on 16 vCPUs (AMD EPYC).", "a search for a step's saddles with the learned potential PET-MAD (105 atoms): 582 s on 16 vCPUs (AMD EPYC).", "rev-vdW-DF2 search for a saddle and its ends in our DFT code, with the learned potential PET-MAD choosing the steps (105 atoms): 949 s on 16 vCPUs (AMD EPYC).", "rev-vdW-DF2 relaxation of a slab in our DFT code (96 atoms): 26 s on 16 vCPUs (AMD EPYC).", "rev-vdW-DF2 single point on a slab in our DFT code, with a search for lower electronic states, 3 runs (96 to 105 atoms): 18 to 555 s each on 16 vCPUs (AMD EPYC).", "r²SCAN+rVV10 single point on a slab in our DFT code, with a search for lower electronic states, 2 runs (96 to 105 atoms): 173 to 234 s each on 16 vCPUs (AMD EPYC).", "optB88-vdW single point on a slab in our DFT code, with a search for lower electronic states, 2 runs (96 to 105 atoms): 42 to 74 s each on 16 vCPUs (AMD EPYC).", "RPBE single point on a slab in our DFT code, with a search for lower electronic states, 2 runs (96 to 105 atoms): 36 to 66 s each on 16 vCPUs (AMD EPYC).", "searches for saddles and their ends with a learned potential, and not DFT (105 atoms): 24 s on one shared H100.", "rev-vdW-DF2 force constants of an adsorbate by finite differences in our DFT code, 2 runs (105 atoms): 676 to 777 s each on 16 vCPUs (Intel Xeon)."]}